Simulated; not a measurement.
{"formula": "Rb2Be2Si6O15", "space_group": "Cmc2_1", "property": "electric field gradients and quadrupole couplings", "method": {"name": "r²SCAN", "program": "dft", "known_error": "In our tests on 74 crystals, 83 quadrupole couplings of various elements lay typically 10% from the measured ones, and within 25% four times in five, though small ones can be far off."}, "notes": ["The gradients are for atoms at rest. Vzz is the tensor's principal value of largest size. A coupling is the size of eQVzz/h, for the isotope's tabulated quadrupole moment Q (Stone, IAEA, INDC(NDS)-0833, 2021). A site's number counts its element's sites in the structure's order.", "The remaining notes are on the crystal's structure and ground state.", "The gap in r²SCAN is typically 20 to 30% too narrow, by our tests."], "values": {"sites": {"Rb1": {"Vzz_1e21_V_per_m2": 6.4, "asymmetry": 0.68, "Vzz_axis": "at 89° to its shortest bond (to O)", "isotope": "87Rb", "quadrupole_coupling_size_MHz": 20.7, "highest_NQR_line_MHz": 11.1}, "Rb2": {"Vzz_1e21_V_per_m2": 5.71, "asymmetry": 0.43, "Vzz_axis": "along b", "isotope": "87Rb", "quadrupole_coupling_size_MHz": 18.4, "highest_NQR_line_MHz": 9.5}, "Be": {"Vzz_1e21_V_per_m2": -0.39, "asymmetry": 0.29, "isotope": "9Be", "quadrupole_coupling_size_MHz": 0.498, "highest_NQR_line_MHz": 0.253}, "Si1": {"Vzz_1e21_V_per_m2": -1.84, "asymmetry": 0.13}, "Si2": {"Vzz_1e21_V_per_m2": -2.28, "asymmetry": 0.54}, "Si3": {"Vzz_1e21_V_per_m2": -3.21, "asymmetry": 0.06}, "Si4": {"Vzz_1e21_V_per_m2": -3.0, "asymmetry": 0.16}, "O1": {"Vzz_1e21_V_per_m2": 9.16, "asymmetry": 0.21, "isotope": "17O", "quadrupole_coupling_size_MHz": 5.67, "highest_NQR_line_MHz": 1.69}, "O2": {"Vzz_1e21_V_per_m2": 9.24, "asymmetry": 0.16, "isotope": "17O", "quadrupole_coupling_size_MHz": 5.72, "highest_NQR_line_MHz": 1.71}, "O3": {"Vzz_1e21_V_per_m2": 6.99, "asymmetry": 0.58, "isotope": "17O", "quadrupole_coupling_size_MHz": 4.33, "highest_NQR_line_MHz": 1.23}, "O4": {"Vzz_1e21_V_per_m2": 7.28, "asymmetry": 0.66, "isotope": "17O", "quadrupole_coupling_size_MHz": 4.51, "highest_NQR_line_MHz": 1.26}, "O5": {"Vzz_1e21_V_per_m2": 8.89, "asymmetry": 0.09, "isotope": "17O", "quadrupole_coupling_size_MHz": 5.5, "highest_NQR_line_MHz": 1.65}, "O6": {"Vzz_1e21_V_per_m2": 9.02, "asymmetry": 0.19, "isotope": "17O", "quadrupole_coupling_size_MHz": 5.59, "highest_NQR_line_MHz": 1.66}, "O7": {"Vzz_1e21_V_per_m2": 8.73, "asymmetry": 0.31, "isotope": "17O", "quadrupole_coupling_size_MHz": 5.4, "highest_NQR_line_MHz": 1.59}, "O8": {"Vzz_1e21_V_per_m2": 6.47, "asymmetry": 0.09, "isotope": "17O", "quadrupole_coupling_size_MHz": 4.01, "highest_NQR_line_MHz": 1.2}, "O9": {"Vzz_1e21_V_per_m2": 9.17, "asymmetry": 0.17, "isotope": "17O", "quadrupole_coupling_size_MHz": 5.68, "highest_NQR_line_MHz": 1.69}, "O10": {"Vzz_1e21_V_per_m2": 6.16, "asymmetry": 0.24, "isotope": "17O", "quadrupole_coupling_size_MHz": 3.81, "highest_NQR_line_MHz": 1.13}}}, "structure": {"cell": {"a": 7.515, "b": 15.518, "c": 11.589}, "sites": [["Rb", "4a", 0, 0.0937, 0], ["Rb", "4a", 0, 0.2424, 0.2813], ["Be", "8b", 0.1506, 0.3796, 0.6461], ["Si", "4a", 0, 0.3519, 0.8831], ["Si", "4a", 0, 0.451, 0.4201], ["Si", "8b", 0.2081, 0.0539, 0.7279], ["Si", "8b", 0.21, 0.207, 0.5516], ["O", "4a", 0, 0.0723, 0.7626], ["O", "4a", 0, 0.1961, 0.517], ["O", "4a", 0, 0.3539, 0.7449], ["O", "4a", 0, 0.4025, 0.5421], ["O", "4a", 0, 0.4467, 0.9392], ["O", "8b", 0.1773, 0.4241, 0.3458], ["O", "8b", 0.1791, 0.3033, 0.9299], ["O", "8b", 0.232, 0.0409, 0.1816], ["O", "8b", 0.2334, 0.372, 0.136], ["O", "8b", 0.2409, 0.2032, 0.108]], "relaxed_in": "r²SCAN", "starting_structure": "a guess, made by putting other elements into another crystal's structure, and relaxing or resizing it with learned potentials"}, "ground_state": {"method": "r²SCAN", "program": "dft", "energy_above_hull_meV_per_atom": 3, "magnetic_order": "none"}, "run_times": {"this_property": ["r²SCAN single point with electric field gradients (50 atoms, 72 k-points): 16 s on 16 vCPUs (AMD EPYC)."]}}